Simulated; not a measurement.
{"formula": "Nb12MoAl3", "space_group": "Pmmm", "property": "electric field gradients and quadrupole couplings", "method": {"name": "r²SCAN", "program": "dft", "known_error": "In our tests on 74 crystals, 83 quadrupole couplings of various elements lay typically 10% from the measured ones, and within 25% four times in five, though small ones can be far off."}, "notes": ["The gradients are for atoms at rest. Vzz is the tensor's principal value of largest size. A coupling is the size of eQVzz/h, for the isotope's tabulated quadrupole moment Q (Stone, IAEA, INDC(NDS)-0833, 2021). A site's number counts its element's sites in the structure's order."], "caution": "Some of these results are doubtful; see the notes after them.", "structure": {"cell": {"a": 5.175, "b": 5.225, "c": 10.328}, "sites": [["Nb", "2i", 0.2546, 0, 0], ["Nb", "2j", 0.2568, 0, 0.5], ["Nb", "2r", 0, 0.5, 0.1229], ["Nb", "2r", 0, 0.5, 0.374], ["Nb", "4v", 0.5, 0.2545, 0.2495], ["Mo", "1f", 0.5, 0.5, 0], ["Al", "1h", 0.5, 0.5, 0.5], ["Al", "2q", 0, 0, 0.2512]], "relaxed_in": "r²SCAN", "starting_structure": "a calculated one from the Alexandria database"}, "values": {"sites": {"Nb1": {"Vzz_1e21_V_per_m2": 13.9, "asymmetry": 0.48, "isotope": "93Nb", "quadrupole_coupling_size_MHz": 107, "highest_NQR_line_MHz": 17.5}, "Nb2": {"Vzz_1e21_V_per_m2": 15.0, "asymmetry": 0.03, "isotope": "93Nb", "quadrupole_coupling_size_MHz": 116, "highest_NQR_line_MHz": 19.3}, "Nb3": {"Vzz_1e21_V_per_m2": 15.5, "asymmetry": 0.41, "isotope": "93Nb", "quadrupole_coupling_size_MHz": 120, "highest_NQR_line_MHz": 19.7}, "Nb4": {"Vzz_1e21_V_per_m2": 14.1, "asymmetry": 0.16, "isotope": "93Nb", "quadrupole_coupling_size_MHz": 109, "highest_NQR_line_MHz": 18.2}, "Nb5": {"Vzz_1e21_V_per_m2": 11.9, "asymmetry": 0.29, "isotope": "93Nb", "quadrupole_coupling_size_MHz": 91.7, "highest_NQR_line_MHz": 15.2}, "Mo": {"Vzz_1e21_V_per_m2": 1.9, "asymmetry": 0.9, "isotope": "95Mo", "quadrupole_coupling_size_MHz": 1.01, "highest_NQR_line_MHz": 0.271}, "Al1": {"Vzz_1e21_V_per_m2": -0.23, "asymmetry": 0.34, "Vzz_axis": "along c", "isotope": "27Al", "quadrupole_coupling_size_MHz": 0.823, "highest_NQR_line_MHz": 0.241}, "Al2": {"Vzz_1e21_V_per_m2": 0.13, "asymmetry": 0.78, "Vzz_axis": "along b", "isotope": "27Al", "quadrupole_coupling_size_MHz": 0.478, "highest_NQR_line_MHz": 0.131}}}, "ground_state": {"method": "r²SCAN", "program": "dft", "energy_above_hull_meV_per_atom": 19, "magnetic_order": "none"}, "notes_on_the_results": {"notes": ["By Löwdin's projections, Al1's p orbital along the axis of Vzz holds 0.82 electrons, and the two across it 0.81 each on average; Al2's p orbital along the axis of Vzz holds 0.82 electrons, and the two across it 0.83 each on average. These counts move charge from anions to cations, so they compare only between sites with like neighbours, and to about 0.03 electron. In our tests an imbalance of under 0.2 electron followed the gradient poorly.", "At Nb1, Nb2, Nb3, Nb4, Nb5 and Mo, a coarser mesh of k-points may change the gradient by up to a quarter, or by 0.04 × 10²¹ V/m² where it is small.", "Where the asymmetry is near 1, Vzz's sign and axis say little."]}, "run_times": {"this_property": ["r²SCAN single point with electric field gradients, 2 runs (16 atoms): 11 s (648 k-points) and 12 s (320 k-points) on 16 vCPUs (AMD EPYC).", "r²SCAN single point (16 atoms, 320 k-points): 13 s on 16 vCPUs (AMD EPYC).", "Together these used 9.6 vCPU-minutes."]}}